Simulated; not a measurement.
{"formula": "NaCa2GaF8", "space_group": "Cmmm", "property": "spin–orbit splittings at the band edges", "method": {"name": "r²SCAN with spin–orbit coupling", "program": "dft", "known_error": "In our tests on 11 semiconductors with no atom heavier than tellurium, r²SCAN's split-off energies were typically 5% under the measured ones (in Carrier and Wei, arXiv:cond-mat/0403409), while its gaps are usually too narrow, and its spin splittings have had only one test against measurement (Sakano et al., arXiv:1205.3005)."}, "notes": ["The bands, and so the gap, were made self-consistent with spin–orbit coupling, with no atom moved.", "The crystal has an inversion, which with time reversal keeps every level twofold, so no band's spins are split.", "Coordinates of k are in the reciprocal axes of the conventional cell.", "The remaining notes are on the crystal's structure and ground state.", "The gap of a halide in r²SCAN is typically 25 to 35% too narrow, by our tests."], "structure": {"cell": {"a": 6.955, "b": 7.047, "c": 6.918}, "sites": [["Na", "2a", 0, 0, 0], ["Ca", "4l", 0, 0.5, 0.2512], ["Ga", "2d", 0, 0, 0.5], ["F", "4g", 0.3074, 0, 0], ["F", "4h", 0.2775, 0, 0.5], ["F", "8n", 0, 0.183, 0.3002]], "relaxed_in": "r²SCAN", "starting_structure": "a calculated one from the Alexandria database"}, "values": {"r²SCAN_gap_without_the_coupling_eV": 7.18, "r²SCAN_gap_with_the_coupling_eV": 7.18, "valence_top_at": "zone-boundary point k = (0, 1, 0)", "conduction_bottom_at": "Γ", "valence_spin_splitting_meV": 0, "valence_spin_splitting_coefficient_α_eV_Å": 0, "conduction_spin_splitting_meV": 0, "conduction_spin_splitting_coefficient_α_eV_Å": 0}, "ground_state": {"method": "r²SCAN", "program": "dft", "energy_above_hull_meV_per_atom": 47, "magnetic_order": "none"}, "notes_on_the_results": {"notes": ["Without the coupling, neither edge is a threefold level that lies clear of the other bands, so no split-off energy is given."]}, "run_times": {"this_property": ["r²SCAN+SOC single point with band energies (12 atoms, 72 k-points, with a search for the band edges over many further k-points): 18 s on 16 vCPUs (AMD EPYC)."]}}